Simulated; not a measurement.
{"formula": "Cu2CdGeTeS3", "space_group": "Cm", "property": "spontaneous polarisation and its reversal", "method": {"name": "r²SCAN, with a search for a non-polar structure from which the Berry phase could be followed, at 0 K", "program": "The DFT code, with our own scripts for that search", "known_error": "The error of these figures isn't known, since our tests against measurement counted no such run."}, "notes": ["Of five far references that were found, DFT was given only the one that a learned potential, PET-OMat, chose after relaxing each itself. No value here is the potential's.", "References were sought only in the crystal's primitive cell. An antipolar order that needs a larger cell wasn't tried, and could lie far lower, even below the crystal.", "The search can miss a real ferroelectric, as in our tests it did NaNO₂, which reverses by turning its groups.", "The values leave out spin–orbit coupling.", "The remaining notes are on the crystal's structure and ground state.", "r²SCAN puts Cu's and Ag's filled d levels too high, so such a compound's gap is typically 0.6 to 1.1 eV too narrow, and can close."], "caution": "Some of these results are doubtful; see the notes after them.", "structure": {"cell": {"a": 8.033, "b": 7.992, "c": 6.672, "beta": 125.58}, "sites": [["Cu", "4b", 0, 0.2234, 0], ["Cd", "2a", 0.4881, 0, 0.4547], ["Ge", "2a", 0.9656, 0, 0.4669], ["Te", "2a", 0.3575, 0, 0.7596], ["S", "2a", 0.8784, 0, 0.7346], ["S", "4b", 0.3474, 0.2754, 0.2073]], "relaxed_in": "r²SCAN", "starting_structure": "a calculated one from the Open Quantum Materials Database"}, "values": {"spontaneous_polarisation_μC_per_cm2": null, "switching_barrier_upper_bound_meV_per_atom": null, "polar_well_depth_upper_bound_meV_per_atom": null, "ideal_switching_field_upper_bound_MV_per_cm": null}, "ground_state": {"method": "r²SCAN", "program": "dft", "energy_above_hull_meV_per_atom": 41, "magnetic_order": "none"}, "notes_on_the_results": {"notes": ["This run failed a check, so its figures are only in these notes, as calculated, and aren't given as values. The non-polar structure that was found is so distant that, without a firm path to it, it says little of the polar well.", "No polarisation or barrier is given. The reference is a non-polar structure halfway to the reversed crystal, but it has no gap, or one under 0.15 eV, in r²SCAN (whose gaps are usually too narrow). Each atom is taken straight to a nearby place of its kind in the reversed copy, so routes on which a group turns far, and most on which layers slide, aren't tried.", "Relaxed with its symmetry held, the reference has space group P-1, and came out 425 meV per atom above the crystal.", "With its own axes and origin, it has a = 5.619 Å, b = 5.655 Å, c = 6.289 Å, alpha = 109.85°, beta = 109.93° and gamma = 93.74°, with Cu at 1a (0, 0, 0), Cu at 1e (0.5, 0.5, 0), Cd at 1f (0.5, 0, 0.5), Ge at 1g (0, 0.5, 0.5), Te at 1b (0, 0, 0.5), S at 1h (0.5, 0.5, 0.5) and S at 2i (0.1798, 0.68, 0.9312).", "The reference lies so high that it says little of how firmly the crystal is polar, and no depth is given for the polar well.", "The search found only far references, which take a large shear, or a shift of over 1.2 Å for some atom or 0.56 Å as a root mean square. A real crystal may well not switch by so long a route."]}, "run_times": {"this_property": ["The learned potential PET-OMat, screening of polarisation-switching paths (8 atoms, 5 paths): 24 s on 4 vCPUs (AMD EPYC).", "r²SCAN relaxation, 2 runs (8 atoms): 28 s (120 k-points, 10 steps) and 28 s (294 k-points, 6 steps) on 16 vCPUs (AMD EPYC).", "r²SCAN single point (8 atoms, 567 k-points): 18 s on 16 vCPUs (AMD EPYC).", "Together these used 21 vCPU-minutes."]}}